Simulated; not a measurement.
{"property": "migration barrier, by several methods", "host": "BN", "host_structure": "zinc-blende", "defect": "interstitial Zn", "charge": 2, "unpaired_electrons": 0, "definition": "The highest point of the lowest path that was found on which the guest can travel without end in at least one direction, counted from the defect's lowest form (a form is a relaxed local minimum), at a fixed charge and spin. As for diffusion in equilibrium, the path needn't pass through that form, though a guest that starts there has to get out of it first. The guest may take a host atom's site while that atom stays beside it (within 3.3 Å for the lowest form, unless the path has a lower one, and about 4.7 Å on the way, or 0.3 Å more in the larger cell). It leaves out the energy to form the defect, and any trapping at others. That path is r²SCAN's, for travel in all three dimensions. A rough first look in r²SCAN tried the charges +2 and 0. This one was taken as the lowest of those over part of the gap. It needn't be the stable one at a given Fermi level.", "in_every_method": "The structures are r²SCAN's, in fixed supercells on the host's r²SCAN lattice, and the other methods' values are at those. A method shares the doubts of those that it builds on. There is no zero-point, thermal or spin–orbit term, and the two functionals have no added dispersion term. The values are for supercells with no spin polarisation, and a state with opposite moments on two parts of the defect can be lower. A charged cell has a uniform background, and no correction, which would nearly cancel in a barrier.", "check_against_measurements": "Only the two functionals were set against measurements of anything like this defect. The search can miss a lower form or path, which no later method would mend, and a measured barrier can include trapping or be along a harder direction.", "methods": [{"method": "r²SCAN", "program": "dft", "how": "Plane-wave PAW DFT, on the host's r²SCAN lattice, with the supercell fixed and all atoms free. Forms were relaxed from many starts and joined by climbing-image elastic bands, in r²SCAN at 420 eV, in 128 sites with one mean-value k-point. The search then went on from its low forms and hops in 432 sites with the Γ point. In all it took 115 relaxations and 84 bands in r²SCAN. r²SCAN's barrier is from single points on the deciding structures, at 520 eV with one mean-value k-point. Those runs were made earlier, and aren't among the times below.", "known_error": "It missed 10 loosely measured barriers of interstitials, most in nitrides, by 0.43 eV on average (at worst 1.15 too low).", "barrier_eV": 1.5}, {"method": "HSE06", "program": "dft", "how": "r²SCAN's value, plus the change from r²SCAN to HSE06 in self-consistent single points, in 128 sites at 520 eV with one mean-value k-point.", "known_error": "With its own structures it did about as well as r²SCAN on those.", "barrier_eV": 1.67}, {"method": "RPA+ on r²SCAN's orbitals", "program": "dft", "how": "r²SCAN's value, plus the change from r²SCAN to exact exchange with random-phase correlation and a local short-range correction, evaluated once on r²SCAN's orbitals. That is for the whole cell of 128 sites at 500 eV, without the cores' correlation, at the one k-point (½, ½, 0).", "known_error": "It wasn't checked on this sort of defect, and was no nearer than r²SCAN to other guests' measured barriers. Another k-point moved its change by up to 0.24 eV in a test with a small gap, and by 0.03 or less in four others.", "barrier_eV": 1.53, "each_run_with_its_scf": ["18.3 minutes on 32 vCPUs, with 22 GiB", "12.8 minutes on 32 vCPUs, with 22 GiB"]}, {"method": "RPA+ on HSE06's orbitals", "program": "dft", "how": "HSE06's value, plus the change from HSE06 to exact exchange with random-phase correlation and a local short-range correction, evaluated once on HSE06's orbitals. That is for the whole cell of 128 sites at 500 eV, without the cores' correlation, at the one k-point (½, ½, 0).", "known_error": "It wasn't checked on this sort of defect, and was no nearer than r²SCAN to other guests' measured barriers. Other k-points moved its change by up to 0.05 eV in five hops in Si and Ge.", "barrier_eV": 1.54, "each_run_with_its_scf": ["16.2 minutes on 32 vCPUs, with 27 GiB", "20.3 minutes on 32 vCPUs, with 28 GiB"]}, {"method": "CCSD(T) embedded in RPA+", "program": "dft", "how": "The value in RPA+ on HSE06's orbitals, plus the change when coupled cluster with singles, doubles and perturbative triples replaces it for 74 electrons on and around 1 Zn, 1 B and 8 N, in the same cell and at the same k-point. It keeps about 8 to 11 virtual natural orbitals for each occupied one, with an MP2 correction for more. The rest of the crystal stays in RPA+.", "known_error": "It wasn't checked on this sort of defect, and was no nearer than r²SCAN to other guests' measured barriers. A larger region or more virtual orbitals moved it by up to 0.03 eV in five simple closed-shell hops.", "barrier_eV": 1.58, "each_run_with_its_scf_and_rpa": ["57.2 minutes on 32 vCPUs, with 35 GiB", "63.4 minutes on 32 vCPUs, with 35 GiB"]}], "warnings_in_those_runs": {"correlation_precision": "With these settings, the correlated method runs partly below double precision."}, "structures": {"about": "r²SCAN's places in the smaller cell, in Å, of the atoms near the change, at the minimum and then at the saddle, where like atoms are paired by nearness. The saddle needn't lie beside the minimum, so the arrows needn't show a single hop, and an atom's periodic image may be nearer to the guest than the place that is shown. A star marks CCSD(T)'s region.", "unit_cell_ang": [[3.61, 0.0, 0.0], [0.0, 3.61, 0.0], [0.0, 0.0, 3.61]], "supercell_ang": [[0.0, 7.219, 7.219], [7.219, 0.0, 7.219], [7.219, 7.219, 0.0]], "atoms": ["Zn* 0.00 0.00 0.00 → -1.32 0.05 -0.08", "B* 2.01 0.00 0.00 → 0.57 0.19 0.22", "N* 1.33 -0.97 0.97 → 1.19 -0.90 0.93", "N* 1.33 0.97 -0.97 → 1.18 0.92 -0.88", "N* 2.94 -0.87 -0.87 → 2.95 -0.90 -0.90", "N* 2.94 0.88 0.88 → 2.97 0.91 0.92", "N* -0.82 1.08 1.08 → -0.51 1.00 1.09", "N* -0.82 -1.08 -1.08 → -0.73 -1.15 -1.14", "N* -2.47 0.90 -0.89 → -2.58 0.99 -0.92", "N* -2.47 -0.90 0.90 → -2.51 -0.93 0.94", "B 2.08 0.04 -1.96 → 2.07 -0.01 -1.80", "B 2.07 -1.96 0.04 → 2.07 -1.81 -0.01", "B 2.08 1.96 -0.03 → 2.09 1.85 0.03", "B 2.08 -0.03 1.97 → 2.10 0.02 1.86", "B 3.99 0.00 0.01 → 3.86 0.00 0.01", "B -1.61 -0.04 -1.84 → -1.53 -0.13 -2.05", "B -1.61 1.84 0.05 → -1.63 2.03 -0.03", "B -1.61 -1.84 -0.04 → -1.57 -2.00 -0.07", "B -1.61 0.04 1.85 → -1.55 0.00 1.99", "B -3.37 0.00 0.00 → -3.50 0.02 0.01", "B 0.21 1.84 1.85 → 0.33 1.90 1.91", "B 0.21 -1.84 1.85 → 0.24 -1.81 1.82", "B 0.21 1.84 -1.83 → 0.24 1.81 -1.80", "B 0.21 -1.84 -1.84 → 0.29 -1.88 -1.87", "N 1.15 0.90 2.72 → 1.19 0.92 2.75", "N 1.15 2.72 0.90 → 1.18 2.74 0.92", "N -0.66 0.90 -2.70 → -0.65 0.88 -2.73", "N -0.66 2.70 -0.89 → -0.66 2.73 -0.90", "N -0.66 -2.70 0.90 → -0.66 -2.72 0.89", "N -0.66 -0.89 2.71 → -0.65 -0.91 2.74", "N 1.15 -2.72 -0.90 → 1.16 -2.71 -0.91", "N 1.15 -0.90 -2.72 → 1.16 -0.91 -2.72", "N 4.77 -0.90 0.91 → 4.76 -0.90 0.91", "N 4.77 0.91 -0.90 → 4.76 0.90 -0.90", "N 2.98 -2.74 0.91 → 2.94 -2.70 0.90", "N 2.98 -0.91 2.75 → 2.95 -0.90 2.71", "N 2.98 0.91 -2.74 → 2.95 0.90 -2.70", "N 2.98 2.74 -0.91 → 2.95 2.71 -0.90", "N -2.50 -0.91 -2.74 → -2.51 -0.93 -2.77", "N -2.50 2.74 0.91 → -2.48 2.75 0.92", "N -2.50 0.91 2.74 → -2.47 0.91 2.73", "B 3.87 -1.81 1.82 → 3.85 -1.80 1.80", "N -2.50 -2.74 -0.90 → -2.51 -2.77 -0.93", "B 3.87 1.82 -1.81 → 3.85 1.80 -1.80", "N -4.27 -0.90 -0.90 → -4.28 -0.90 -0.91", "B 3.90 -1.85 -1.85 → 3.86 -1.80 -1.80", "B 3.90 1.86 1.86 → 3.87 1.82 1.82", "N -4.27 0.91 0.91 → -4.30 0.91 0.92", "B -3.36 1.80 -1.79 → -3.41 1.85 -1.84", "B -3.38 -1.81 -1.80 → -3.39 -1.83 -1.82"]}, "run_times": ["r²SCAN single point, in the DFT code, 2 runs (129 atoms): 8 to 10 s each on 16 vCPUs (AMD EPYC).", "HSE06 single point, in the DFT code, 2 runs (129 atoms): 29 to 31 s each on 16 vCPUs (AMD EPYC).", "RPA+ single point on r²SCAN's orbitals, in the DFT code, 2 runs (129 atoms): 771 to 1,102 s each on 32 vCPUs (AMD EPYC).", "RPA+ single point on HSE06's orbitals, in the DFT code, 2 runs (129 atoms): 975 to 1,222 s each on 32 vCPUs (AMD EPYC).", "CCSD(T) within RPA+ single point on HSE06's orbitals, in the DFT code, 2 runs (129 atoms): 3,437 to 3,803 s each on 32 vCPUs (AMD EPYC)."]}